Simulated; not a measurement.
{"formula": "La2CF2", "space_group": "P-3m1", "property": "surface energy and band edges", "of": {"face": "(0 0 0 1)", "termination": "F, with La at 1.13 Å beneath it as cut"}, "method": {"name": "r²SCAN on a slab, with HSE06 for the band edges that are marked so", "program": "dft", "known_error": "In our tests on ten faces, ionisation energies were on average 0.4 eV off in HSE06 and 0.8 in r²SCAN, and up to 1.1 and 1.7 too low (MgO), and seven faces' affinities 0.3 and 0.4 eV off on average, and up to 0.9 and 1.2; the surface energy is untested."}, "notes": ["The cut breaks 14.8 La–F (2.66 Å) bonds per nm², for the two new faces together.", "The slab is bare and stoichiometric. A learned potential (PET-OMat) chose its cut and starting positions, from which r²SCAN relaxed it, with its middle held. A reconstruction may have been missed."], "values": {"surface_energy_J_per_m2": 0.33, "ionisation_energy_eV": 3.44, "electron_affinity_eV": 2.4, "ionisation_energy_hse06_eV": 3.82, "electron_affinity_hse06_eV": 2.26, "gap_at_face_eV": 1.04, "tensile_surface_stress_averaged_over_directions_N_per_m": 1.4, "outer_atoms_move_out_from_slab_middle_A": {"F": -0.05}}, "structure": {"cell": {"a": 3.948, "c": 6.756}, "sites": [["La", "2d", "1/3", "2/3", 0.219], ["C", "1a", 0, 0, 0], ["F", "2d", "1/3", "2/3", 0.6133]], "relaxed_in": "r²SCAN", "starting_structure": "a calculated one from the Open Quantum Materials Database", "slab": {"atoms": 15, "thickness_A": 20.3, "surface_cell": {"a": 3.95, "b": 3.95, "gamma": 120.0}}}, "ground_state": {"method": "r²SCAN", "program": "dft", "energy_above_hull_meV_per_atom": 4, "magnetic_order": "none"}, "notes_on_the_results": {"notes": ["The remaining notes are on the crystal's structure and ground state.", "At its size, the gap in r²SCAN is typically 20 to 40% too narrow, by our tests, and can be under half the real one."]}, "run_times": {"this_property": ["The learned potential PET-OMat, first guess at the structure, which DFT may not use (5 atoms): 9 s on 4 vCPUs (AMD EPYC).", "The learned potential PET-OMat, screening and relaxations of candidate slabs, 3 runs (at most 128 atoms): from 36 s (1 face) to 3.3 min (12 faces) on 16 vCPUs (AMD EPYC), summing to 4.7 min.", "r²SCAN relaxation in a fixed cell, 2 runs (25 k-points, cell with vacuum): 13 s (10 atoms, 5 steps) and 15 s (15 atoms, 2 steps) on 4 vCPUs (Intel Xeon).", "r²SCAN relaxation in a fixed cell, 4 runs (cell with vacuum): from 20 s (30 atoms, 10 k-points, 5 steps) to 57 s (45 atoms, 10 k-points, 6 steps) on 16 vCPUs (Intel Xeon), summing to 2.4 min.", "r²SCAN single point, 9 runs: from 7 s (5 atoms, 144 k-points) to 60 s (25 atoms, 18 k-points, cell with vacuum) on 4 vCPUs (Intel Xeon), summing to 3.6 min.", "r²SCAN single point, 3 runs (18 k-points, cell with vacuum): from 28 s (30 atoms) to 42 s (35 atoms) on 16 vCPUs (Intel Xeon), summing to 1.7 min.", "r²SCAN single point with band energies, 3 runs: from 6 s (5 atoms, 81 k-points, bands at 1 k-point) to 26 s (15 atoms, 36 k-points, bands at 16 k-points, cell with vacuum) on 4 vCPUs (Intel Xeon), summing to 40 s.", "r²SCAN single point with band energies, 2 runs (18 k-points, cell with vacuum): 60 s (35 atoms, bands at 32 k-points) and 71 s (45 atoms, bands at 21 k-points) on 16 vCPUs (Intel Xeon).", "HSE06 single point with band energies (5 atoms, 196 k-points, bands at 1 k-point): 15 s on 16 vCPUs (Intel Xeon).", "HSE06 single point, 3 runs (cell with vacuum): from 12 s (10 atoms, 16 k-points) to 97 s (25 atoms, 8 k-points) on 16 vCPUs (Intel Xeon), summing to 3.3 min.", "Together these used 4.2 vCPU-hours.", "These runs were for 3 cuts of its faces together."]}}